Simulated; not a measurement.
{"what": "The passage of one In atom through monolayer h-BN with a 21.8° tilt boundary of pentagons and heptagons, with B–B bonds.", "series": ["Metals through monolayer h-BN with a 21.8° tilt boundary of pentagons and heptagons, with B–B bonds (the metal changes)", "In through openings in monolayer h-BN (the opening changes)"], "method": "Plane-wave PAW DFT in our DFT code, with a smooth cutoff about 510 eV, Gaussian smearing of 0.01 eV, a dipole correction and a search for lower electronic states at each minimum and top. Structures, and every value that names no other method, are from r²SCAN+rVV10 on Γ alone, at its own lattice constant. The values of HSE06+rVV10, rev-vdW-DF2, RPBE are single points at those structures, and not their own minima or saddles. HSE06's rVV10 has our DFT code's own fitted damping. RPBE has no dispersion. The periodic cell is neutral, with one guest, and the sheet free-standing, with no substrate, metal film or field. Energies are static, with no zero-point or thermal terms, and with collinear spin and no spin–orbit coupling.", "search": "The learned potential PET-MAD-S 1.6 proposed the structures: it dropped the atom on up to ten spots of each face (or of one, where they're alike) and put it at 16 random places in the sheet, all within 2.3 Å of the defect's middle, and relaxed 15 ways through, of which 2 had their minima relaxed in DFT. The minima and tops given here were then relaxed in r²SCAN+rVV10, with every atom free and the cell fixed, the tops by a climbing elastic band. The atom was also dropped into the widest channel in r²SCAN+rVV10 itself. The path is the lowest over all those hops, which may be joined through copies by symmetry. Hops that looked far lower than the highest weren't climbed. No path was tried on which the atom stays behind in place of one of the sheet's, so a lower route may exist.", "lab_check": "The barriers are unchecked, as we found no measured one for a metal's passage through a known opening. Against related measurements, mostly on supported sheets or bulk crystals, r²SCAN+rVV10 missed two of our marks. Taking a top under the free atom's energy plus 0.3 eV as passable, it gave 4 of 5 reported outcomes (3 of them inferred with DFT's help), but not the only one that was blocked, Au at bilayer silica. For K on graphene it gave a binding 46% (0.46 eV) stronger, and a height just over 7% lower, than those on graphite, against marks of 25% and 7%. It met our marks on 6 bond lengths in graphene's holes (1.2% off on average; 4 are EXAFS fits of N-doped carbon powders) and on adatoms' sites and magnetism (5 of 6 right, but not Co's site).", "known_errors": "The search can miss a lower path or minimum. A second one, with other random starts and twice the effort, moved 5 of 58 random cases' barriers by over 0.1 eV: one down by 0.4 eV (53%), and four up by 8 to 14%. Another learned potential led DFT to a barrier over 0.1 eV lower in 2 of 27 (by 4 to 5%), and to such a deeper minimum in 1 of 28 (by 7% of its binding). Cells about twice as large moved 10 barriers by 0.05 eV on average (1.5% of their mean, but 45% of the smallest), and their binding energies by up to 7%, though the cases that depend most on the k-mesh weren't among them. In 4 cases VASP, on the same structures, differed by up to 0.02 eV in the barrier (at most 8%) and up to 0.13 eV in the binding energy (29% of that one).", "definitions": "A minimum counts if the guest has pulled none of the sheet's atoms from its place and lies within 3.1 Å of the defect's axis, or else only where no other was found. A landing is the lowest such one that an atom dropped from that side relaxed into, which can lie within the sheet, or at which the proposed paths stopped at over 0.5 Å from the middle on that side, if the way from there has the same top. A barrier is the path's top over that landing, so it leaves out the energy to get away again afterwards. The binding energy is the free atom's and the empty sheet's, less that of the deepest minimum that counts, which needn't lie on the path. A height is over the sheet's middle plane, as that lies about the atom. The solid metal is tetragonal In.", "empty_sheet": {"cell": "B48N48", "unstrained_lattice_constant_A": 2.499, "faces_are_alike": false, "widest_straight_channel_radius_to_the_nuclei_A": 1.59, "buckling_A": 2.13, "cell_moment_muB": {"r²SCAN+rVV10": 0.0, "HSE06+rVV10": 0.0, "rev-vdW-DF2": 0.0, "RPBE": 0.0}, "highest_filled_and_lowest_empty_level_from_the_upper_vacuum_eV": {"r²SCAN+rVV10": [-5.38, -2.05], "HSE06+rVV10": [-5.95, -1.81]}, "about": "The cell holds two opposed boundaries, 9.7 Å apart, and its sides were relaxed before the guest came. The second has the other element's like bonds, and the levels can be its."}, "free_atom_moment_muB": {"r²SCAN+rVV10": 1.0, "HSE06+rVV10": 1.0, "rev-vdW-DF2": 1.0, "RPBE": 1.0}, "energies": {"barrier_from_above_eV": {"r²SCAN+rVV10": 6.92, "HSE06+rVV10": 7.02, "rev-vdW-DF2": 6.95, "RPBE": 6.83}, "barrier_from_below_eV": {"r²SCAN+rVV10": 6.81, "HSE06+rVV10": 6.92, "rev-vdW-DF2": 6.85, "RPBE": 6.63}, "binding_energy_eV": {"r²SCAN+rVV10": 0.78, "HSE06+rVV10": 0.73, "rev-vdW-DF2": 0.75, "RPBE": 0.3}, "top_over_the_free_atom_eV": {"r²SCAN+rVV10": 6.14, "HSE06+rVV10": 6.29, "rev-vdW-DF2": 6.19, "RPBE": 6.53}, "deepest_minimum_over_the_solid_metal_eV": {"r²SCAN+rVV10": 1.86}, "top_over_the_solid_metal_eV": {"r²SCAN+rVV10": 8.78}, "deepest_minimum_over_an_adatom_on_the_perfect_sheet_eV": {"r²SCAN+rVV10": -0.46, "HSE06+rVV10": -0.43, "rev-vdW-DF2": -0.46, "RPBE": -0.4}, "top_over_an_adatom_on_the_perfect_sheet_eV": {"r²SCAN+rVV10": 6.46, "HSE06+rVV10": 6.59, "rev-vdW-DF2": 6.48, "RPBE": 6.43}}, "agreement": {"barrier_from_above": "The 4 functionals span 0.19 eV (3% of r²SCAN+rVV10's value), and agree on the sign.", "binding_energy": "The 4 functionals span 0.48 eV (62% of r²SCAN+rVV10's value), and agree on the sign.", "top_over_the_free_atom": "The 4 functionals span 0.39 eV (6% of r²SCAN+rVV10's value), and agree on the sign."}, "rates": {"about": "log₁₀ of the passages a second of an atom at the upper landing, by Arrhenius's law with an assumed, and not calculated, attempt frequency of 10¹³ per second. It leaves out getting away on the far side, and the atom's leaving by easier ways.", "at_100_C": {"r²SCAN+rVV10": -80.5, "HSE06+rVV10": -81.8, "rev-vdW-DF2": -80.9, "RPBE": -79.2, "spread_in_decades": 2.6}, "at_400_C": {"r²SCAN+rVV10": -38.8, "HSE06+rVV10": -39.6, "rev-vdW-DF2": -39.0, "RPBE": -38.1, "spread_in_decades": 1.4}}, "landing_from_above": {"height_A": 2.51, "nearest_neighbours_A": {"B": [2.64, 2.89]}, "guest_hirshfeld_moment_muB": 0.39, "guest_bader_charge_e": 0.41, "largest_move_of_a_sheet_atom_A": 0.05, "cell_moment_muB": {"r²SCAN+rVV10": 1.0, "HSE06+rVV10": 1.0, "rev-vdW-DF2": 1.0, "RPBE": 1.0}, "highest_filled_and_lowest_empty_level_from_the_upper_vacuum_eV": {"r²SCAN+rVV10": [-3.34, -2.36], "HSE06+rVV10": [-3.51, -2.22]}}, "landing_from_below": {"height_A": -2.39, "nearest_neighbours_A": {"B": [2.73, 2.74]}, "guest_hirshfeld_moment_muB": 0.42, "guest_bader_charge_e": 0.4, "largest_move_of_a_sheet_atom_A": 0.09, "cell_moment_muB": {"r²SCAN+rVV10": 1.0, "HSE06+rVV10": 1.0, "rev-vdW-DF2": 1.0, "RPBE": 1.0}, "highest_filled_and_lowest_empty_level_from_the_upper_vacuum_eV": {"r²SCAN+rVV10": [-3.53, -2.59], "HSE06+rVV10": [-3.7, -2.46]}}, "top_of_the_path": {"height_A": 0.13, "nearest_neighbours_A": {"N": [1.98], "B": [2.02, 2.27, 2.37, 2.4]}, "guest_hirshfeld_moment_muB": 0.17, "guest_bader_charge_e": 0.98, "sheet_bonds_opened": ["B–N from 1.52 to 3.75 Å"], "largest_move_of_a_sheet_atom_A": 1.94, "cell_moment_muB": {"r²SCAN+rVV10": 1.0, "HSE06+rVV10": 1.0, "rev-vdW-DF2": 1.0, "RPBE": 1.0}, "highest_filled_and_lowest_empty_level_from_the_upper_vacuum_eV": {"r²SCAN+rVV10": [-3.78, -2.67], "HSE06+rVV10": [-4.05, -2.53]}, "energy_of_bending_the_sheet_alone_eV": 7.93}, "path": {"about": "From above to below, in r²SCAN+rVV10. Energies count from the landing from above, and the images' include the smearing's entropy.", "steps": [{"minimum_eV": 0.0, "height_A": 2.51, "nearest_neighbours_A": {"B": [2.64, 2.89]}}, {"hop": "climbed", "top_eV": 6.92, "images_height_A": [2.51, 2.52, 2.52, 2.38, 0.13, -2.23, -2.91, -2.41, -2.39], "images_eV": [0.0, 0.1, 0.38, 2.62, 6.92, 2.54, 0.69, 0.22, 0.11], "images_cell_moment_muB": [1.0, 1.0, 1.0, 1.0, 1.0, 1.0, 1.0, 1.0, 1.0]}, {"minimum_eV": 0.11, "height_A": -2.39, "nearest_neighbours_A": {"B": [2.73, 2.74]}}], "crosses_this_far_from_the_axis_A": 0.7, "higher_paths_tops_eV": [7.19]}, "structures": {"about": "Cartesian positions in Å, from r²SCAN+rVV10, of the guest and of 24 of the sheet's atoms about its way.", "cell": [[13.252, 0.0, 0.0], [0.0, 19.331, 0.0], [0.0, 0.0, 14.0]], "empty": ["N 2.84 1.18 1.08", "B 0.93 -3.14 0.40", "B 1.44 0.83 1.02", "B 1.44 -0.83 1.02", "N 0.45 -1.79 0.70", "B 3.67 0.00 1.03", "N 2.84 -1.18 1.08", "N 2.35 -3.44 0.35", "B 3.33 -2.42 0.64", "B -0.96 -1.41 0.66", "N -3.78 -1.18 1.08", "B -3.30 -2.42 0.64", "N -1.87 -2.55 0.48", "B -2.95 0.00 1.03", "N -1.51 0.00 0.80", "N -3.78 1.18 1.08", "B -3.30 2.42 0.64", "N 0.00 -4.20 0.11", "B -1.41 -3.88 0.17", "N -1.87 2.55 0.48", "B -1.41 3.88 0.17", "N 0.45 1.79 0.70", "B -0.96 1.41 0.66", "B 0.93 3.14 0.40"], "landing_from_above": ["In 0.12 -0.45 3.30", "N 2.85 1.18 1.11", "B 0.93 -3.15 0.43", "B 1.44 0.82 1.07", "B 1.45 -0.81 1.05", "N 0.44 -1.80 0.75", "B 3.68 0.01 1.04", "N 2.86 -1.17 1.09", "N 2.35 -3.44 0.38", "B 3.33 -2.41 0.66", "B -0.97 -1.42 0.66", "N -3.78 -1.18 1.09", "B -3.30 -2.41 0.62", "N -1.88 -2.55 0.44", "B -2.95 0.00 1.05", "N -1.50 0.00 0.84", "N -3.78 1.18 1.10", "B -3.30 2.42 0.63", "N 0.00 -4.20 0.12", "B -1.41 -3.89 0.16", "N -1.87 2.55 0.45", "B -1.41 3.89 0.14", "N 0.44 1.80 0.72", "B -0.95 1.43 0.66", "B 0.93 3.14 0.40"], "landing_from_below": ["In 0.80 0.01 -1.59", "N 2.86 1.17 1.12", "B 0.93 -3.15 0.35", "B 1.46 0.81 0.94", "B 1.46 -0.82 0.93", "N 0.44 -1.79 0.63", "B 3.69 0.00 1.07", "N 2.86 -1.18 1.10", "N 2.35 -3.43 0.31", "B 3.33 -2.41 0.64", "B -0.97 -1.42 0.65", "N -3.78 -1.18 1.09", "B -3.30 -2.42 0.65", "N -1.88 -2.56 0.48", "B -2.95 0.00 1.04", "N -1.51 0.00 0.80", "N -3.78 1.17 1.11", "B -3.30 2.42 0.68", "N 0.00 -4.20 0.08", "B -1.41 -3.89 0.16", "N -1.88 2.56 0.51", "B -1.41 3.89 0.20", "N 0.44 1.79 0.65", "B -0.97 1.42 0.67", "B 0.93 3.15 0.39"], "top_of_the_path": ["In -0.63 -0.34 0.46", "N 2.77 0.99 0.78", "B 1.06 -3.15 -1.15", "B 1.35 0.75 0.63", "B 1.46 -0.73 -0.57", "N 0.59 -1.79 -1.24", "B 3.65 -0.01 0.22", "N 2.87 -1.01 -0.47", "N 2.46 -3.40 -0.93", "B 3.40 -2.31 -0.64", "B -0.85 -1.61 -1.10", "N -3.59 -1.15 0.64", "B -3.18 -2.31 -0.17", "N -1.86 -2.57 -0.86", "B -2.99 0.04 1.43", "N -1.69 0.32 1.99", "N -3.92 1.14 1.50", "B -3.41 2.47 1.50", "N 0.05 -4.21 -1.13", "B -1.37 -3.93 -0.99", "N -1.98 2.76 1.64", "B -1.47 4.04 1.23", "N 0.35 1.78 1.23", "B -1.09 1.63 1.73", "B 0.87 3.15 1.09"]}, "run_times": ["relaxation with r²SCAN+rVV10 in our DFT code (2 atoms): 4 s on 8 vCPUs (AMD EPYC).", "starting structures, relaxed by the learned potential PET-MAD-S 1.6 (96 atoms): 117 s on 4 vCPUs (AMD EPYC).", "relaxation with r²SCAN+rVV10 in our DFT code (96 atoms): 33 s on 16 vCPUs (AMD EPYC).", "r²SCAN+rVV10 relaxations in our DFT code, with searches for lower electronic states, 10 runs (96 to 97 atoms): 25 to 190 s each on 16 vCPUs (AMD EPYC, Intel Xeon).", "a search for resting places and paths, by the learned potential PET-MAD-S 1.6 (97 atoms): 1,214 s on 8 vCPUs (AMD EPYC).", "r²SCAN+rVV10 climbing elastic band in our DFT code, with a search for lower electronic states at its top, 2 runs (97 atoms): 1,454 to 2,417 s each on 16 vCPUs (AMD EPYC).", "single points in our DFT code, with searches for lower electronic states, by r²SCAN+rVV10, rev-vdW-DF2, RPBE, 5 runs (1 to 97 atoms): 63 to 274 s each on 16 vCPUs (AMD EPYC).", "HSE06+rVV10 single point in our DFT code, started from r²SCAN+rVV10's, with searches for lower electronic states, 5 runs (1 to 97 atoms): 17 to 37 s each on one H200.", "single points in our DFT code, with searches for lower electronic states, by r²SCAN+rVV10 (96 atoms): 81 s on 16 vCPUs (AMD EPYC).", "r²SCAN+rVV10 relaxation of the solid metal in our DFT code (1 atoms): 18 s on 8 vCPUs (AMD EPYC)."]}